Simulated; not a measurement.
{"formula": "AgCu2SnF8", "space_group": "C2/m", "property": "Raman spectrum", "method": {"name": "harmonic modes at Γ, from force constants by displacements in r²SCAN", "program": "The DFT code, with our own scripts for the modes and their symmetries", "known_error": "In our tests on 8 metals, half of 23 measured Raman lines were met within 2.1%, but three were 13 to 15% off."}, "notes": ["Only a few kinds of bond are examined in naming a mode's motion, so it may also stretch others.", "The lines' areas aren't calculated.", "Scattering by magnons is left out.", "A negative frequency is an imaginary one.", "The k-points can move a metal's low modes far: in our tests a denser mesh raised one by half in one metal, and made a large imaginary one real in another.", "Wavevectors q are in the reciprocal axes of the conventional cell.", "The values leave out spin–orbit coupling.", "The remaining notes are on the crystal's structure and ground state.", "Without a U, r²SCAN can turn an insulating oxide or halide with moments into a metal.", "r²SCAN can give a metal moments that are too large, or that the real one lacks, and can choose the wrong order."], "caution": "Some of these results are doubtful; see the notes after them.", "values": {"lines_allowed_by_symmetry": 15, "strongest_line_cm-1": null, "strongest_line_percent_of_area": null, "strongest_line_efficiency_1e-9_per_cm_per_sr": null, "total_efficiency_1e-9_per_cm_per_sr": null, "lines": [{"frequency_cm-1": -3, "symmetry": "Bg", "kinetic_energy_and_motion": "F 97%"}, {"frequency_cm-1": 92, "symmetry": "Bg", "kinetic_energy_and_motion": "F 71%, Cu 29%"}, {"frequency_cm-1": 95, "symmetry": "Ag", "kinetic_energy_and_motion": "Cu 95%"}, {"frequency_cm-1": 127, "symmetry": "Ag", "kinetic_energy_and_motion": "F 83%, Cu 17%"}, {"frequency_cm-1": 132, "symmetry": "Bg", "kinetic_energy_and_motion": "F 70%, Cu 30%"}, {"frequency_cm-1": 166, "symmetry": "Ag", "kinetic_energy_and_motion": "F 52%, Cu 48%"}, {"frequency_cm-1": 176, "symmetry": "Bg", "kinetic_energy_and_motion": "F 63%, Cu 37%"}, {"frequency_cm-1": 231, "symmetry": "Ag", "kinetic_energy_and_motion": "F 99%; stretches Cu–F"}, {"frequency_cm-1": 256, "symmetry": "Bg", "kinetic_energy_and_motion": "F 100%"}, {"frequency_cm-1": 267, "symmetry": "Ag", "kinetic_energy_and_motion": "F 100%"}, {"frequency_cm-1": 308, "symmetry": "Ag", "kinetic_energy_and_motion": "F 80%, Cu 20%; stretches Cu–F"}, {"frequency_cm-1": 431, "symmetry": "Ag", "kinetic_energy_and_motion": "F 92%; stretches Cu–F and Sn–F"}, {"frequency_cm-1": 454, "symmetry": "Ag", "kinetic_energy_and_motion": "F 91%; stretches Cu–F"}, {"frequency_cm-1": 457, "symmetry": "Bg", "kinetic_energy_and_motion": "F 100%; stretches Sn–F and Cu–F"}, {"frequency_cm-1": 527, "symmetry": "Ag", "kinetic_energy_and_motion": "F 99%; stretches Sn–F and Cu–F"}], "optical_modes_by_where_symmetry_allows_them": {"Raman": "9Ag + 6Bg", "infrared": "7Au + 11Bu"}}, "structure": {"cell": {"a": 7.096, "b": 6.8, "c": 7.127, "beta": 100.57}, "sites": [["Ag", "2a", 0, 0, 0], ["Cu", "4i", 0.4779, 0, 0.7753], ["Sn", "2c", 0, 0, 0.5], ["F", "4i", 0.2853, 0, 0.5341], ["F", "4i", 0.3205, 0, 0.005], ["F", "8j", 0.0176, 0.2029, 0.7016]], "relaxed_in": "r²SCAN", "starting_structure": "a calculated one from the Alexandria database"}, "ground_state": {"method": "r²SCAN", "program": "dft", "energy_above_hull_meV_per_atom": 91, "magnetic_order": "ferromagnetic"}, "notes_on_the_results": {"notes": ["In r²SCAN the crystal has no gap, so any laser would be in resonance.", "The lowest frequency is too near zero to tell whether the crystal would distort, since for such a vibration a real one under 45 cm⁻¹ can't be told from an imaginary one.", "Its harmonic spectrum, by frozen waves, leaves it unsettled whether any mode is imaginary. The lowest came out at 8i cm⁻¹ at q = (0, 0, 1/8).", "The remaining notes are on the crystal's structure and ground state.", "The ground state's Fermi level lies about 0.3 eV above a gap of about 0.6 eV, with 1 electron between them for every 12 atoms."]}, "run_times": {"this_property": ["r²SCAN finite-difference Γ-point phonons with their ground state (12 atoms, 605 k-points, spin-polarised): 14 min on 16 vCPUs (AMD EPYC)."]}}